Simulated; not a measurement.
{"property": "capture of carriers at a defect's level", "host": "β-Ga₂O₃", "formula": "Ga2O3", "space_group": "C2/m", "defect": "Cl on a site of O next to Mg on a site of Ga", "symbol": "Cl_O–Mg_Ga", "level": "(+1/0)", "lies_on": "site 1 of O's 3 kinds (3 Ga at a mean 1.91 Å in the crystal) and site 2 of Ga's 2 kinds (6 O at a mean 2.00 Å in the crystal)", "series": ["Capture at the levels of Cl_O–Mg_Ga in β-Ga₂O₃", "Capture at the (+1/0) level of Cl_O in β-Ga₂O₃, alone and with a neighbouring defect", "Capture at the (+1/0) level of Mg_Ga in β-Ga₂O₃, alone and with a neighbouring defect"], "method": "Every value is calculated by DFT, and not measured, in our plane-wave PAW DFT code. Each is under its method's name: the screened hybrid HSE06; DD-r²SCAN, which is r²SCAN with a share of 1/ε∞ = 0.265 of unscreened exact exchange; the middle-range hybrid HISS; or plain r²SCAN, whose gap is too narrow. The cell has 170 sites, on r²SCAN's lattice, with one mean-value k-point and smooth cutoffs centred on 510 eV (HSE06 and HISS) and 540 eV (DD-r²SCAN and r²SCAN). Each charge's start came from a search of many sites, shapes and spins in r²SCAN and HSE06, on an earlier build. HSE06 relaxed those starts. To find two states that a downhill path joins, one charge's structure is then given the other charge and relaxed. Each method relaxed both states at those spins, and followed each along the line through the minima, with closed shells kept unpolarised. Lower electronic states were searched for at both minima's structures, and not at the other points. The points take a looser SCF tolerance than the default, which moved a test's energy by under 0.2 meV. Where the carrier leaves its orbital on the defect, the difference of the two curves is extended as a straight line. Levels have Kumagai and Oba's correction (Phys. Rev. B 89, 195205), and count from that method's own band edges. The ions beyond the cell are added, as a second vibration that a point charge displaces, to the relaxation energies, Huang–Rhys factors, light, barriers and cross-sections. Cross-sections follow Alkauskas, Yan and Van de Walle (Phys. Rev. B 90, 075202), on each method's anharmonic curves. All take HSE06's electron–phonon coupling with the bands within 26 meV of the edge, uncorrected for the cell's charge, and a point charge's Sommerfeld factor at HSE06's harmonic mean mass. That analysis is by our own code. There is no spin–orbit coupling, dispersion term, vibrational entropy or narrowing of the gap by vibrations.", "lab_check": {"result": "This kind missed most of the marks that were set before it was compared with measurements. Only its levels passed. The figures are HSE06's, mostly for Si, Ge and GaN, and no gate oxide or silicon nitride was checked.", "levels": "Passed in HSE06 and DD-r²SCAN, and missed in the other two. 55 of 57 were found, and missed by 0.13 eV on average (10% of the gap), and by up to 0.67. DD-r²SCAN's missed by 0.13, HISS's by 0.18 and r²SCAN's by 0.28. Differences within a host missed by 0.14 eV, which is 90% of their mean size, though those over 0.2 eV had the right sign in 93% of pairs. The only three in oxides (Ga₂O₃ and ZnO) were all about 0.4 eV too shallow (34 to 71% of their depth). HSE06's gaps of GaN and AlN are 8% too narrow, and the other hybrids' 5 to 16% too wide. Oxides' gaps may be further off.", "relaxation_energies": "Missed. 20 were too large by 0.17 eV on average (53% of the measured mean), as an offset and not a factor, and the other hybrids' were larger still. In GaN about 0.07 eV of that comes from how the measured ones are defined. Changes within a host were good to 28%, and those over 0.1 eV had the right sign in 96% of pairs. Ten phonon energies were 37% too low, largely as they leave out the ions beyond the cell.", "light": "Missed. All 16 energies were too low, by 0.45 eV on average (17%; DD-r²SCAN's missed by 12% and HISS's by 11%) and by up to 1.3 in ZnO, though changes over 0.2 eV within a host all had the right sign. Ten widths in GaN were within 11% on average, but their order was unreliable.", "cross_sections": "Missed badly. 30 of 44 got a value. The 16 that release under three times their relaxation energy were off by a median factor of 10, and by up to 10⁵. The other 14 were off by a median factor of about 6,000, and by up to 10¹⁰ or more, nearly all too low, as were all 7 at attractive centres.", "barriers": "Missed. The cross-sections' own had a value for only 11, which missed by 0.02 eV on average, or as much as their size. Of the 16 classical barriers on the curves, 8 were under 0.1 eV, and the rest were 0.12 to 2.3 eV. So a high barrier or a small cross-section here doesn't show that the real capture is slow."}, "known_error": "A random sample, of 69 levels of 25 defects, was repeated in HSE06 in a cell about twice as large, at one k-point. In gaps over 2 eV the levels moved by 0.3% of the gap on average, the relaxation energies by 1.5% of their mean and the barriers by 5% of theirs. In narrower gaps those were 1.3%, 7% and 27%, the last mostly in a few cases. Cross-sections typically moved under twofold, but at worst by over 10⁵ (in Ge). By the later, fuller set of those repeats, about one in nine distances between the minima, and one in seven Huang–Rhys factors, moved by 10% or more. Searching 26 crossings in all coordinates changed their barriers by about 20% of their mean, and lowered 5 by over 0.1 eV. In a small cell, VASP's HSE06 repeated 172 sums of the two relaxation energies to 0.3% of their mean in the wider gaps, and to 0.5% in the narrower. In one more it ended in another electronic state, and was 55% higher. A barrier that rests on an extended curve is rough. Searching 61 defects again, with three times the random moves, found a lower state at 7 of their 183 stable charges (4%).", "definitions": "Q is the mass-weighted distance along the straight line from the higher charge's minimum (x = 0) to the lower's (x = 1). A charge's relaxation energy is its energy at the other's structure above its own minimum. Its phonon energy is from the cell's curvature along Q about that minimum, and its Huang–Rhys factor counts the phonons in its relaxation. A barrier on the curves is the least classical energy at which the two states meet, with the carrier at its band's edge. Tunnelling or a crossing off the line can make a real activation energy far lower, and a repulsive centre's field adds to it. Marcus's is (released − λ)²/4λ, for the mean relaxation energy λ, where the two are within twofold. A capture is inverted if it releases more than the final charge's relaxation energy. Light's energies are vertical ones, between the level and that band's edge. They're given where they lie in the gap and both charges keep the carrier on the defect, and don't show that it glows. A width is at half height, for a Gaussian. It takes one vibration along the line for all those in the cell, and so is narrower than they would give wherever soft and stiff ones both take part. A cross-section is for direct capture by many phonons alone, into one final structure, and is the coefficient over √(3kT/m), with the density-of-states mass. It leaves out capture through excited or hydrogen-like states, other vibrations, Auger capture and light, so a real one can be far larger. The carrier is taken to be in its band, though many oxides trap holes by themselves. A host's atom between the sites, with an empty site beside it, has sometimes just swung aside by about 1 Å, with its bonds whole. A small v is a vacancy.", "notes_with_values_in_HSE06_unless_they_name_another_method": ["In this host HSE06 traps a hole with no defect, about 0.24 eV from its band's edge. So a defect binds one only by as much as its level is deeper than that.", "Some of these results are doubtful; see the notes after them."], "band_gap_eV": {"HSE06": 4.21, "DD-r²SCAN": 5.54, "HISS": 5.39, "r²SCAN": 3.02}, "level_above_valence_band_eV": {"HSE06": 0.49, "DD-r²SCAN": 1.29, "HISS": 1.13, "r²SCAN": -0.09}, "distance_between_the_minima_u½Å": {"HSE06": 2.68, "DD-r²SCAN": 2.81, "HISS": 2.88, "r²SCAN": 0.75}, "longest_move_of_an_atom_Å": {"HSE06": 0.2, "DD-r²SCAN": 0.22, "HISS": 0.22, "r²SCAN": 0.04}, "part_of_each_relaxation_energy_from_ions_beyond_the_cell_eV": 0.3, "states": [{"charge": 1, "net_spin_μB": 1, "structure_in_HSE06": "One Mg lies 0.30 Å from a 6-fold site of Ga, with 5 O at 1.95 to 2.17 Å and 1 Cl at 2.40 Å. One Cl lies 0.36 Å from a 3-fold site of O, with 2 Ga at 2.24 to 2.40 Å, 1 Mg at 2.40 Å and 4 O at 2.85 to 2.90 Å. Those two atoms are 2.40 Å apart.", "relaxation_is_a_rough_one_from_an_extended_curve_in": "HSE06 and r²SCAN", "relaxation_energy_eV": {"HSE06": 0.93, "DD-r²SCAN": 1.24, "HISS": 1.37, "r²SCAN": 0.35}, "phonon_energy_meV": {"HSE06": 30, "DD-r²SCAN": 32, "HISS": 32, "r²SCAN": 25}, "Huang_Rhys_factor": {"HSE06": 24.0, "DD-r²SCAN": 33.0, "HISS": 37.0, "r²SCAN": 5.9}}, {"charge": 0, "net_spin_μB": 0, "structure_in_HSE06": "One Mg lies on a 6-fold site of Ga, with 5 O at 1.97 to 2.16 Å and 1 Cl at 2.40 Å. One Cl lies 0.38 Å from a 3-fold site of O, with 2 Ga at 2.24 to 2.39 Å, 1 Mg at 2.40 Å and 3 O at 2.85 to 2.86 Å. Those two atoms are 2.40 Å apart.", "relaxation_energy_eV": {"HSE06": 1.34, "DD-r²SCAN": 1.48, "HISS": 1.54, "r²SCAN": 0.39}, "phonon_energy_meV": {"HSE06": 37, "DD-r²SCAN": 38, "HISS": 38, "r²SCAN": 38}, "Huang_Rhys_factor": {"HSE06": 32.0, "DD-r²SCAN": 35.0, "HISS": 36.0, "r²SCAN": 6.3}}], "electron_capture": {"reaction": "Cl_O–Mg_Ga(+1) + e⁻ → Cl_O–Mg_Ga(0)", "centre": "attractive", "energy_released_eV": {"HSE06": 3.72, "DD-r²SCAN": 4.25, "HISS": 4.27, "r²SCAN": 3.11}, "barrier_rests_on_an_extended_curve_in": "r²SCAN", "barrier_on_the_curves_eV": {"r²SCAN": "2.4 to over 2.5, by where the extension begins"}, "Marcus's_barrier_eV": {"HSE06": 1.47, "DD-r²SCAN": 1.54, "HISS": 1.35, "r²SCAN": "over 2.5"}, "emitted_light_eV": {"HSE06": 2.38, "DD-r²SCAN": 2.77, "HISS": 2.72, "r²SCAN": 2.71}, "its_width_at_0_K_eV": {"HSE06": 0.58, "DD-r²SCAN": 0.6, "HISS": 0.6, "r²SCAN": 0.4}, "absorbed_light_that_frees_the_carrier_eV": {"DD-r²SCAN": 5.49}, "doubts_on_the_cross_section": "The coupling along the line is very weak, as it is where symmetry forbids it, so other vibrations, or a band just past the edge, may carry the capture. An attractive centre often captures much faster through its hydrogen-like states.", "direct_multiphonon_cross_section_at_300_K_cm²": {"HSE06": "under 1e-24", "DD-r²SCAN": "under 1e-24", "HISS": "under 1e-24"}, "in_HSE06": {"coupling_eV_per_u½Å": 0.0008, "coupling_taken_at": "Cl_O–Mg_Ga(+1)", "Sommerfeld_factor_at_300_K": 7.7}}, "hole_capture": {"reaction": "Cl_O–Mg_Ga(0) + h⁺ → Cl_O–Mg_Ga(+1)", "centre": "neutral", "energy_released_eV": {"HSE06": 0.49, "DD-r²SCAN": 1.29, "HISS": 1.13, "r²SCAN": -0.09}, "barrier_rests_on_an_extended_curve_in": "HSE06, DD-r²SCAN and r²SCAN", "barrier_on_the_curves_eV": {"HSE06": 0.07, "DD-r²SCAN": 0.0, "HISS": 0.01}, "Marcus's_barrier_eV": {"HSE06": 0.09, "DD-r²SCAN": 0.0, "HISS": 0.02, "r²SCAN": 0.14}, "absorbed_light_that_frees_the_carrier_eV": {"HSE06": 1.83, "DD-r²SCAN": 2.77, "HISS": 2.67, "r²SCAN": 0.31}, "doubts_on_the_cross_section": "A value over 1.1e-14 cm² passes what s-wave scattering allows at 300 K, so it only shows that the capture is very fast.", "direct_multiphonon_cross_section_at_300_K_cm²": {"HSE06": 5.1e-15, "DD-r²SCAN": 5.2e-14, "HISS": 3.3e-14, "r²SCAN": 2.1e-17}, "its_range_among_the_hybrids_in_decades": 1.0, "in_HSE06": {"coupling_eV_per_u½Å": 0.04, "coupling_taken_at": "Cl_O–Mg_Ga(+1)", "Sommerfeld_factor_at_300_K": 1.0, "coefficient_at_300_K_cm³_per_s": 3.1e-08, "cross_section_cm²": {"150 K": 4.1e-15, "450 K": 6.1e-15}, "its_activation_energy_near_300_K_eV": 0.01}}, "agreement_between_methods": {"the_level_lies": {"in the gap's lower half": "HSE06, DD-r²SCAN and HISS", "outside the gap": "r²SCAN"}, "the_lower_barrier_on_the_curves_is": {"the hole's": "HSE06, DD-r²SCAN and HISS"}, "the_electron's_capture_is": {"inverted": "HSE06, DD-r²SCAN, HISS and r²SCAN"}, "the_hole's_capture_is": {"not inverted": "HSE06, HISS and r²SCAN", "inverted": "DD-r²SCAN"}, "range_of_λ_among_the_hybrids_as_percent_of_its_mean": 25}, "atoms_in_HSE06": {"orbital_that_takes_the_carrier": "By Löwdin's projections at x = 0.5 and one k-point, which can make like atoms differ, it has 68% on O5 (mostly p) and 5% on O1 (mostly p), and 3% on the half of the atoms that is furthest from the defect.", "bonds_and_near_distances_that_change_most_Å_from_+1_to_0": ["Ga3–O5 2.085 → 1.898", "O5–Mg1 2.166 → 2.022", "O8–Ga3 1.968 → 2.086", "Ga4–O5 1.918 → 1.800", "O3–Mg1 2.054 → 2.159", "O7–Ga5 2.121 → 2.052"], "columns": "atom | place at x = 0, in Å from the defect's middle | move to x = 1, in Å | moments at x = 0 and 1, in μB | Bader charges likewise", "nearest_atoms": ["Mg1 | -0.38 0.80 0.82 | 0.03 0.08 -0.10 | 0.01 0.00 | 1.75 1.75", "Cl1 | 0.38 -0.80 -0.82 | 0.01 -0.02 -0.01 | 0.00 0.00 | -0.69 -0.69", "O1 | -2.21 0.75 0.14 | -0.03 -0.02 0.03 | 0.03 0.00 | -1.39 -1.40", "O2 | -0.45 2.38 2.00 | 0.01 -0.01 0.02 | 0.00 0.00 | -1.41 -1.41", "O3 | -0.44 -0.89 1.99 | 0.00 0.01 -0.02 | 0.00 0.00 | -1.40 -1.39", "O4 | 1.64 0.77 1.27 | 0.02 -0.03 0.03 | 0.01 0.00 | -1.40 -1.39", "O5 | -0.01 2.32 -0.68 | 0.11 0.01 0.06 | 0.82 0.00 | -0.81 -1.40", "Ga1 | -0.56 -0.80 -2.85 | -0.01 0.02 0.00 | 0.00 0.00 | 1.93 1.93", "Ga2 | -0.34 -2.46 0.75 | -0.01 0.01 0.00 | 0.00 0.00 | 2.02 2.02", "O6 | 2.53 0.75 -1.85 | 0.03 -0.02 -0.01 | 0.01 0.00 | -1.33 -1.34", "Ga3 | -0.31 3.88 0.67 | 0.03 -0.09 -0.13 | 0.01 0.00 | 2.05 2.05", "O7 | 1.60 3.77 1.19 | 0.02 0.03 0.04 | 0.01 0.00 | -1.34 -1.35", "Ga4 | -0.43 2.27 -2.55 | 0.06 0.01 0.20 | 0.01 0.00 | 1.98 1.98", "O8 | -0.45 5.34 1.99 | 0.01 -0.02 -0.04 | 0.00 0.00 | -1.35 -1.35", "Ga5 | 1.47 5.32 2.64 | -0.01 -0.02 -0.02 | 0.00 0.00 | 2.05 2.05"]}, "curves_in_HSE06": {"columns": "x | Q in u½Å | the cell's energy in eV above its own minimum, of Cl_O–Mg_Ga(+1) | of Cl_O–Mg_Ga(0). Brackets mark a point that the curve leaves out, as one charge's electrons are changing their state there or before it, and a dash one that wasn't obtained.", "points": ["-1.81 | -4.87 | 2.599 | 6.853", "-1.33 | -3.56 | 1.396 | 4.907", "-0.86 | -2.32 | 0.598 | 3.300", "-0.43 | -1.14 | 0.146 | 2.024", "0.00 | 0.00 | 0.000 | 1.043", "0.25 | 0.67 | 0.049 | 0.604", "0.50 | 1.34 | 0.187 | 0.276", "0.75 | 2.01 | 0.374 | 0.071", "1.00 | 2.68 | (0.534) | 0.000", "1.35 | 3.63 | (0.740) | 0.153", "1.69 | 4.54 | – | 0.616", "2.03 | 5.45 | – | 1.417", "2.37 | 6.36 | – | 2.619"]}, "host_crystal": {"primitive_cell_Å": ["0.0000 3.0398 0.0000", "-1.3888 0.0000 5.6410", "6.1283 -1.5199 0.0022"], "supercell_matrix": [[-2, -2, -1], [-4, 1, 0], [1, -1, -2]], "nearest_image_Å": 12.6, "means_over_directions_in_r²SCAN": {"optical_permittivity": 3.78, "static_permittivity": 11.0, "mean_longitudinal_optical_phonon_meV": 80}, "masses_of_one_band_and_valley_in_HSE06": {"electron": {"density_of_states": 0.27, "harmonic_mean": 0.27}, "hole": {"density_of_states": 3.7, "harmonic_mean": 3.6}}}, "notes_on_the_results": {"notes_with_values_in_HSE06_unless_they_name_another_method": ["In DD-r²SCAN the carrier changes its orbital on the defect between the minima. The curves keep to one orbital, so barriers beyond that change are less sure.", "In r²SCAN the level lies outside the gap, so one of the two charges would give up its carrier to a band."]}, "run_times": ["HSE06 relaxation and search for lower electronic states in our DFT code, 3 runs (170 atoms): 28 to 29 s each on one H100.", "HSE06 in our DFT code: both charges' relaxations, the points of both curves, and the searches for lower electronic states (170 atoms): 215 s on one H100.", "HSE06 relaxation of the perfect supercell, and band edges in the primitive cell, in our DFT code (170 atoms): 19 s on one H200.", "HSE06 electron–phonon couplings with the band edges in our DFT code (170 atoms): 164 s on one H100.", "DD-r²SCAN in our DFT code: both charges' relaxations, the points of both curves, and the searches for lower electronic states (170 atoms): 280 s on one H100.", "DD-r²SCAN relaxation of the perfect supercell, and band edges in the primitive cell, in our DFT code (170 atoms): 17 s on one H200.", "HISS in our DFT code: both charges' relaxations, the points of both curves, and the searches for lower electronic states (170 atoms): 257 s on one H100.", "HISS relaxation of the perfect supercell, and band edges in the primitive cell, in our DFT code (170 atoms): 51 s on one H200.", "r²SCAN in our DFT code: both charges' relaxations, the points of both curves, and the searches for lower electronic states (170 atoms): 935 s on 32 vCPUs (AMD EPYC 9755).", "r²SCAN relaxation of the perfect supercell, and band edges in the primitive cell, in our DFT code (170 atoms): 20 s on 32 vCPUs (AMD EPYC)."]}